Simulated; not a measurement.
{"title": "On MgF₂(110), AlCl(CH₃)₂ hands one CH₃ to one Mg atom, and leaves with one of the surface's halogen atoms", "sort": "barrier of a ligand exchange", "process": "A model of a step in thermal atomic layer etching. Materials and reagents are varied systematically, so this pair needn't be a known or workable etch.", "equation": "F* + AlCl(CH₃)₂ → CH₃* + AlFCl(CH₃)", "notation": "A star marks what is bound to the surface. Each gas is the one written molecule, though some would condense or form dimers, as those of Al and Ga do strongly.", "surface": "MgF₂(110). The reacting atom is one of the top Mg atoms, chosen for its low coordination. It starts with 5 F as neighbours, of which no F is terminal. Only paths that hand the ligand to that atom were searched.", "series": [{"series": "On fluorides and fluorinated surfaces, AlCl(CH₃)₂ hands one CH₃ to a metal atom, and leaves with one of the surface's halogen atoms", "what_changes": "the surface", "here": "MgF₂(110)"}, {"series": "On the (110) face of a rutile difluoride, AlCl(CH₃)₂ hands one CH₃ to a metal atom, and leaves with one of the surface's halogen atoms", "what_changes": "the compound", "here": "MgF₂"}, {"series": "On MgF₂(110), a reagent hands one CH₃ to one Mg atom, and leaves with one of the surface's halogen atoms", "what_changes": "the reagent", "here": "AlCl(CH₃)₂"}, {"series": "On MgF₂(110), a compound of Al hands one CH₃ to one Mg atom, and leaves with one of the surface's halogen atoms", "what_changes": "the ligands that stay", "here": "AlCl(CH₃)₂"}, {"series": "On MgF₂(110), AlCl(CH₃)₂ hands one CH₃ after another to one Mg atom", "what_changes": "the number that the atom has already", "here": 0}], "method": {"slab": "The slab was cut from the crystal, at r²SCAN+rVV10's lattice, as a stoichiometric and nonpolar one whose ending the learned potential PET-MAD chose. Both its sides were relaxed in r²SCAN+rVV10 before its lowest atoms were held. For this record DFT relaxed all but the 40 held atoms of the slab's 144 (Mg₄₈F₉₆), in a periodic cell of 13.02 by 13.78 Å at 62° (1.58 nm²) that is 25 Å high.", "dft": "Plane-wave PAW DFT, with a cutoff of 570 eV (around which the plane waves fade out), the Γ point alone, Gaussian smearing of 0.02 eV and a dipole correction. Each gas is one molecule in a box, at the same cutoff. Structures were converged on r²SCAN+rVV10's own forces, to 0.03 eV/Å unless a doubt says otherwise, by our optimiser, in which a learned potential only chooses the next point. Each energy is then a single point with a search for lower electronic states, magnetic ones included. The values in HSE06-D3(BJ), rev-vdW-DF2, RPBE and ωB97M-V are such single points on r²SCAN+rVV10's structures, and not those methods' own minima or saddles. RPBE has no dispersion term, so can put a state that dispersion binds, as it does a large adsorbed molecule, far too high.", "search": "Paths were searched with the potential PET-MAD (PET-MAD-S 1.6, learned from r²SCAN without spin), with D3(BJ) added. From 32 choices of reacting atoms it relaxed 254 poses with the bonds half made, tried to climb from 44 of them to saddles, and drove the bonds from 20 other starts, and found 21 paths, repeats included. The choices were of these sorts: Al goes to a bridging F that isn't bonded to that Mg atom; Al goes to a bridging F of the same Mg atom. 5 of the lowest paths were then tried in the DFT run that was kept. The record gives one that runs downhill from the gas if there is one, and otherwise the lowest, preferring those without side reactions. Each saddle has a negative curvature in DFT, and was followed down on both sides. A lower path, or another reaction altogether, may exist. Any barrier between the gas and the path's start wasn't searched for in DFT. Where a path's products lie above its saddle, it was ranked mostly by their energy in the potential. The potential also searched for deeper bound states, from about 30 starts in which the ligand had already passed. By the potential, none was deep enough for its rise to the products to exceed the path's largest.", "zero_point_terms": "They are harmonic, from the vibrations of 19 atoms at and around the reacting bonds, with all the others held.", "warnings": "The optimiser's points go through the program's interface for dynamics, which can warn of a trajectory's energy whenever the search jumps to an unrelated structure. A real change of electronic state at a given structure shows against its single point, and is then listed as a doubt."}, "known_errors": ["This sort missed our check against the temperatures at which chlorosilanes begin to exchange Cl for F on fluoride powders, which tests only an order. Over 14 cases, the path's highest point over the free reagent in r²SCAN+rVV10 put 16 of 22 like pairs (73%) in the measured order, where the mark was 75% and chance gives 50%. No other reagent or sort of surface was tested. Si(CH₃)₄, which doesn't react, lay above SiCl₄ on 5 of the 5 fluorides that have both values, where the mark was 5 of 6. No single step's measured barrier was found.", "A search with twice the effort and another seed led DFT to a highest saddle or a product over 0.1 eV lower in 8 of 28 repeated cases (by up to 1.19 eV), and to another sort of outcome in 3. On bare oxides alone, it found a lower one in 4 of 7. A finer k-mesh changed 14 cases' energies by 0.003 eV on average (0.4% of their mean size), and by at most 0.01.", "Molecules and crystals passed our check of the changes between like cases, against measured or tabulated enthalpies, which include the vibrations that these energies lack. r²SCAN+rVV10's mean errors, with their shares of the enthalpies' mean size, were 0.17 eV (5%) for 19 sublimations of halides, 0.10 eV (9%) for 13 gaseous dimers and adducts, 0.31 eV (33%) for 9 gas reactions that each exchange two to four F for Cl (half of it from InF₃ alone) and 0.33 eV (35%) for 4 reactions that form gaseous acetylacetonates. In the first two groups its values mostly lie above the enthalpies. On r²SCAN+rVV10's structures the four shares were 4, 8, 50 and 52% in HSE06-D3(BJ); 11, 10, 39 and 46% in rev-vdW-DF2; 43, 42, 41 and 53% in RPBE; 4, 5, 35 and 24% in ωB97M-V.", "Energies are electronic ones, extrapolated to no smearing, with no zero-point, thermal or entropy terms and no spin–orbit coupling. They hold for this slab and coverage, and the slab's size wasn't varied for this case."], "doubts": ["Some of these results are doubtful; see the notes after them."], "reacting_bonds": {"site_and_mechanism": "Al goes to a bridging F that isn't bonded to that Mg atom", "bonds_to_form": ["C147–Mg47", "Al145–F129"], "bonds_to_break": ["Al145–C147"]}, "outcome": "One saddle was found on the path. The step's largest rise is from the adsorbed complex to the products apart.", "values": [{"quantity": "barrier", "definition": "The energy of the saddle less that of the adsorbed complex. The path itself starts 0.66 eV above the latter, and no barrier between those two was calculated.", "eV": {"r²SCAN+rVV10": 1.6, "HSE06-D3(BJ)": 1.66, "rev-vdW-DF2": 1.63, "RPBE": 1.88, "ωB97M-V": 1.56}, "agreement": "The slab's 4 methods with dispersion span 0.10 eV, or 6% of r²SCAN+rVV10's value.", "zero_point_term_to_add_eV": {"r²SCAN+rVV10": -0.05}}, {"quantity": "saddle's energy from the gas", "definition": "The energy of the saddle less that of the reactants apart. It's negative where the saddle lies below the gas's level.", "eV": {"r²SCAN+rVV10": -0.37, "HSE06-D3(BJ)": -0.34, "rev-vdW-DF2": -0.06, "RPBE": 1.01, "ωB97M-V": -0.36}, "agreement": "The slab's 4 methods with dispersion agree on the sign, and span 0.31 eV, or 84% of r²SCAN+rVV10's value. RPBE, without dispersion, has the opposite sign to r²SCAN+rVV10.", "zero_point_term_to_add_eV": {"r²SCAN+rVV10": 0.01}}, {"quantity": "reverse barrier", "definition": "The energy of the saddle less that of the path's end.", "eV": {"r²SCAN+rVV10": 0.34, "HSE06-D3(BJ)": 0.34, "rev-vdW-DF2": 0.36, "RPBE": 0.42, "ωB97M-V": 0.33}, "agreement": "The slab's 4 methods with dispersion span 0.03 eV, or 9% of r²SCAN+rVV10's value.", "zero_point_term_to_add_eV": {"r²SCAN+rVV10": 0.0}}, {"quantity": "largest rise", "definition": "Each method's own largest rise from one state to a later one, between the reactants and the products, among the states that it calculated. In r²SCAN+rVV10 it's from the adsorbed complex to the products apart.", "eV": {"r²SCAN+rVV10": 4.01, "HSE06-D3(BJ)": 3.99, "rev-vdW-DF2": 3.63, "RPBE": 2.94, "ωB97M-V": 3.9}, "agreement": "The slab's 4 methods with dispersion span 0.38 eV, or 9% of r²SCAN+rVV10's value.", "zero_point_term_to_add_eV": {"r²SCAN+rVV10": -0.09}}, {"quantity": "adsorption energy", "definition": "The energy of the adsorbed complex less that of the reactants apart. It's negative where the gas binds. That state is a chemically bound adduct, with Al145–F130 formed. Only places near the reacting sites were searched.", "eV": {"r²SCAN+rVV10": -1.97, "HSE06-D3(BJ)": -1.99, "rev-vdW-DF2": -1.68, "RPBE": -0.87, "ωB97M-V": -1.92}, "agreement": "The slab's 4 methods with dispersion agree on the sign, and span 0.31 eV, or 16% of r²SCAN+rVV10's value. RPBE, without dispersion, has the same sign as r²SCAN+rVV10.", "zero_point_term_to_add_eV": {"r²SCAN+rVV10": 0.06}}, {"quantity": "reaction energy", "definition": "The energy of the products apart less that of the reactants apart. It's negative where the step releases energy. The surface after was relaxed from this path's end, and may not be in its lowest form.", "eV": {"r²SCAN+rVV10": 2.04, "HSE06-D3(BJ)": 2.0, "rev-vdW-DF2": 1.94, "RPBE": 2.07, "ωB97M-V": 1.98}, "agreement": "The slab's 4 methods with dispersion agree on the sign, and span 0.10 eV, or 5% of r²SCAN+rVV10's value. RPBE, without dispersion, has the same sign as r²SCAN+rVV10.", "zero_point_term_to_add_eV": {"r²SCAN+rVV10": -0.03}}, {"quantity": "reaction energy before anything leaves", "definition": "The energy of the path's end less that of the reactants apart.", "eV": {"r²SCAN+rVV10": -0.72, "HSE06-D3(BJ)": -0.68, "rev-vdW-DF2": -0.42, "RPBE": 0.59, "ωB97M-V": -0.69}, "agreement": "The slab's 4 methods with dispersion agree on the sign, and span 0.30 eV, or 42% of r²SCAN+rVV10's value. RPBE, without dispersion, has the opposite sign to r²SCAN+rVV10.", "zero_point_term_to_add_eV": {"r²SCAN+rVV10": 0.02}}, {"quantity": "desorption energy of what leaves", "definition": "The energy of the products apart less that of the path's end. It includes the surface's relaxation afterwards, and no barrier to it was searched for.", "eV": {"r²SCAN+rVV10": 2.75, "HSE06-D3(BJ)": 2.68, "rev-vdW-DF2": 2.36, "RPBE": 1.48, "ωB97M-V": 2.67}, "agreement": "The slab's 4 methods with dispersion agree on the sign, and span 0.39 eV, or 14% of r²SCAN+rVV10's value. RPBE, without dispersion, has the same sign as r²SCAN+rVV10.", "zero_point_term_to_add_eV": {"r²SCAN+rVV10": -0.05}}, {"quantity": "reaction energy once the surface has settled", "definition": "The same equation's energy, with the surface after in the lowest form that a separate search found for the ligand on that atom. It was relaxed by DFT, at a cutoff of 570 eV throughout, and no path to it was calculated. This record's doubts don't cover that form. In the search for that form, DFT met a form 0.51 eV lower in which a ligand was no longer bonded to the reacting atom.", "eV": {"r²SCAN+rVV10": 1.56, "rev-vdW-DF2": 1.54, "RPBE": 1.68, "HSE06-D3(BJ)": 1.54, "ωB97M-V": 1.54}, "agreement": "The slab's 4 methods with dispersion agree on the sign, and span 0.02 eV, or 1% of r²SCAN+rVV10's value. RPBE, without dispersion, has the same sign as r²SCAN+rVV10."}], "rate_constants": {"about": "log₁₀ of rates in s⁻¹ over one saddle at one site, by harmonic transition-state theory. Each takes its method's energies, and r²SCAN+rVV10's quantum vibrations of the atoms that the zero-point terms cover, with those under 50 cm⁻¹ raised to that. The spread is that of the methods with dispersion. It isn't the whole error, since tunnelling, other paths, anharmonic motion and the other atoms' entropy are left out. None is given where a barrier is too low for the theory, or from a molecule that the method binds by under 3kT. They haven't been checked against measurements, and aren't rates of growth or etching.", "tables": [{"of": "From the gas over the saddle. It's for a free site and an ideal gas at 1 Torr, and holds while adsorbed molecules mostly desorb again. None is given where they would mostly fill the site. The products lie above this saddle, so the whole step can be far slower.", "rates": [{"celsius": 350, "log10_per_second": {"r²SCAN+rVV10": null, "HSE06-D3(BJ)": null, "rev-vdW-DF2": -0.9, "RPBE": -9.5, "ωB97M-V": null}}]}, {"of": "From the adsorbed complex over the saddle. The molecule can desorb instead, so this doesn't rank gases by how readily they react. The products lie above this saddle, so the whole step can be far slower.", "rates": [{"celsius": 150, "log10_per_second": {"r²SCAN+rVV10": -6.2, "HSE06-D3(BJ)": -7.0, "rev-vdW-DF2": -6.6, "RPBE": -9.6, "ωB97M-V": -5.8}, "spread_in_decades": 1.2}, {"celsius": 250, "log10_per_second": {"r²SCAN+rVV10": -2.7, "HSE06-D3(BJ)": -3.3, "rev-vdW-DF2": -2.9, "RPBE": -5.4, "ωB97M-V": -2.3}, "spread_in_decades": 1.0}, {"celsius": 350, "log10_per_second": {"r²SCAN+rVV10": -0.3, "HSE06-D3(BJ)": -0.8, "rev-vdW-DF2": -0.5, "RPBE": -2.6, "ωB97M-V": 0.0}, "spread_in_decades": 0.8}]}, {"of": "Backwards from the path's end over the saddle. The molecule can desorb instead, so this doesn't rank gases by how readily they react.", "rates": [{"celsius": 150, "log10_per_second": {"r²SCAN+rVV10": 8.0, "HSE06-D3(BJ)": 8.0, "rev-vdW-DF2": 7.7, "RPBE": 7.0, "ωB97M-V": 8.1}, "spread_in_decades": 0.4}, {"celsius": 250, "log10_per_second": {"r²SCAN+rVV10": 8.7, "HSE06-D3(BJ)": 8.7, "rev-vdW-DF2": 8.5, "RPBE": 8.0, "ωB97M-V": 8.8}, "spread_in_decades": 0.3}, {"celsius": 350, "log10_per_second": {"r²SCAN+rVV10": 9.2, "HSE06-D3(BJ)": 9.2, "rev-vdW-DF2": 9.1, "RPBE": 8.6, "ωB97M-V": 9.3}, "spread_in_decades": 0.2}]}]}, "notes": ["The potential also found a route to the products apart with no saddle, whose top it puts at +1.8 eV, so the gas may be able to leave without crossing this one.", "The bond Al145–F129 is already made at the path's start, so the reagent is chemically bound there, and any barrier to that bond's forming is unknown.", "The first search's path had its top at -0.37 eV from the reactants apart in r²SCAN+rVV10, and a saddle at which none of the step's bonds was clearly changing. So the search was repeated from another seed. That gave a path whose saddles and end reach -0.37 eV, and whose reaction energy is +2.20 eV. It may have had no saddle, or a higher start. It was less sound or not clearly better, so this record gives the first. The first's reaction energy is +2.04 eV."], "states": {"about": "All of these are r²SCAN+rVV10's, unless a key names another method. An atom's number is its place in the cell, and a bonded neighbour is any atom within about 1.3 times the sum of the covalent radii, which at a saddle can be a mere contact. Energies count from the surface before the step, with any arriving gas far away. An imaginary wavenumber is from DFT's curvature along a direction that the optimiser's model gave, so its size is a lower limit. Stiff vibrations are the harmonic ones above 1300 cm⁻¹, of the atoms around the reacting bonds alone. A slab's gap and edges are those of the whole thin slab at its k-points, surface states and underside included, so they aren't the material's own. Where a molecule has no bound empty level, its LUMO is a state of its box. The dipole is the whole cell's, and is positive where its positive end is on top. A bond is called parted once it's over a fifth longer than at first, so its atoms can still be bonded neighbours.", "in_order": [{"state": "the surface before the step", "is": "a minimum", "bonded_neighbours_Å": {"Mg47": "F111 1.91, F96 1.96, F128 1.96, F121 1.96, F118 1.96", "F129": "Mg22 1.90, Mg20 1.90"}, "bader_charges_e": {"Mg47": 1.8, "F129": -0.89}, "gap_eV": {"r²SCAN+rVV10": 6.8, "HSE06-D3(BJ)": 8.13}, "band_edges_from_the_vacuum_eV": {"r²SCAN+rVV10": {"highest_filled": -9.2, "lowest_empty": -2.39}, "HSE06-D3(BJ)": {"highest_filled": -10.34, "lowest_empty": -2.21}}, "dipole_e_Å": 0.0}, {"state": "the arriving gas", "is": "a molecule of AlC₂H₆Cl", "lengths_Å": {"Al145–C147": 1.94}, "bonded_neighbours_Å": {"Al145": "C151 1.94, C147 1.94, Cl146 2.11", "C147": "H148 1.09, H150 1.09, H149 1.09, Al145 1.94"}, "bader_charges_e": {"Al145": 2.36, "C147": -0.77}, "homo_lumo_gap_eV": {"r²SCAN+rVV10": 5.82, "HSE06-D3(BJ)": 6.49}}, {"state": "the adsorbed complex", "is": "a minimum off the path, the lowest that was found with the gas whole, which may lie at another site", "energy_eV": -1.97, "lengths_Å": {"Al145–C147": 1.94, "Al145–F130": 1.86, "Cl146–Mg48": 2.46}, "bonded_neighbours_Å": {"Mg48": "F124 1.98, F121 1.98, F114 2.00, F99 2.01, F96 2.01, Cl146 2.46", "F130": "Al145 1.86, Mg22 2.07, Mg24 2.07", "Al145": "F130 1.86, C151 1.94, C147 1.94, Cl146 2.27", "Cl146": "Al145 2.27, Mg48 2.46", "C147": "H148 1.09, H149 1.09, H150 1.10, Al145 1.94"}, "bader_charges_e": {"Mg48": 1.79, "F130": -0.93, "Al145": 2.43, "Cl146": -0.85, "C147": -0.74, "sum over the atoms from the gas": 0.05}, "gap_eV": {"r²SCAN+rVV10": 4.05, "HSE06-D3(BJ)": 4.87}, "dipole_e_Å": -0.19, "other_bonds_since_the_reactants": "Mg48–Cl146 and F130–Al145 formed"}, {"state": "the path's start", "is": "a minimum", "energy_eV": -1.31, "lengths_Å": {"C147–Mg47": 2.36, "Al145–F129": 2.05, "Al145–C147": 2.04}, "other_bonds_since_the_reactants": "Mg46–C151, Mg46–H153, Mg47–H148 and F136–Al145 formed"}, {"state": "the saddle", "is": "a saddle", "energy_eV": -0.37, "lengths_Å": {"C147–Mg47": 2.16, "Al145–F129": 1.81, "Al145–C147": 3.38}, "angles_deg": {"Al145–C147–Mg47": 85, "C147–Al145–F129": 69}, "imaginary_wavenumber_per_cm": 46, "bonded_neighbours_Å": {"Mg47": "F118 2.02, F121 2.02, F96 2.06, F111 2.10, F128 2.15, C147 2.16", "F129": "Al145 1.81, Mg20 2.02, Mg22 2.31", "Al145": "F129 1.81, F136 1.83, C151 1.95, Cl146 2.10", "C147": "H148 1.10, H150 1.10, H149 1.11, Mg47 2.16"}, "bader_charges_e": {"Mg47": 1.75, "F129": -0.92, "Al145": 2.49, "C147": -0.56}, "gap_eV": {"r²SCAN+rVV10": 3.06, "HSE06-D3(BJ)": 3.88}, "dipole_e_Å": -0.25, "other_bonds_since_the_reactants": "F136–Al145 formed, and Mg22–F129 parted"}, {"state": "the path's end", "is": "a minimum", "energy_eV": -0.72, "lengths_Å": {"C147–Mg47": 2.24, "Al145–F129": 1.77, "Al145–C147": 4.6}, "bonded_neighbours_Å": {"Mg47": "F121 2.00, F118 2.02, F96 2.05, F111 2.08, F128 2.16, C147 2.24", "F129": "Al145 1.77, Mg20 2.07, Mg22 2.15", "Al145": "F129 1.77, F136 1.78, C151 1.91, Cl146 2.17", "C147": "H148 1.10, H150 1.10, H149 1.11, Mg47 2.24, Mg48 2.49"}, "bader_charges_e": {"Mg47": 1.76, "F129": -0.91, "Al145": 2.49, "C147": -0.64}, "gap_eV": {"r²SCAN+rVV10": 3.52, "HSE06-D3(BJ)": 4.34}, "dipole_e_Å": 0.29, "other_bonds_since_the_reactants": "Mg42–Cl146, Mg48–C147 and F136–Al145 formed, and Mg40–F136 parted"}, {"state": "the surface after the step", "is": "a minimum", "lengths_Å": {"C147–Mg47": 2.25}, "stiff_vibrations_per_cm": [1421, 1458, 2886, 2992, 3045], "bonded_neighbours_Å": {"Mg47": "F121 2.00, F118 2.02, F96 2.06, F111 2.07, F128 2.11, C147 2.25", "C147": "H150 1.10, H148 1.10, H149 1.11, Mg47 2.25, Mg48 2.41"}, "bader_charges_e": {"Mg47": 1.77, "C147": -0.66}, "gap_eV": {"r²SCAN+rVV10": 3.45, "HSE06-D3(BJ)": 4.28}, "band_edges_from_the_vacuum_eV": {"r²SCAN+rVV10": {"highest_filled": -5.91, "lowest_empty": -2.46}, "HSE06-D3(BJ)": {"highest_filled": -6.56, "lowest_empty": -2.27}}, "dipole_e_Å": 0.07, "other_bonds_since_the_reactants": "Mg48–C147 formed"}, {"state": "the leaving gas", "is": "a molecule of AlCH₃ClF", "lengths_Å": {"Al145–F129": 1.64}, "stiff_vibrations_per_cm": [1443, 1444, 3034, 3101, 3125], "bonded_neighbours_Å": {"F129": "Al145 1.64", "Al145": "F129 1.64, C151 1.92, Cl146 2.09"}, "bader_charges_e": {"F129": -0.89, "Al145": 2.44}, "homo_lumo_gap_eV": {"r²SCAN+rVV10": 6.88, "HSE06-D3(BJ)": 7.41}}]}, "structures": {"about": "Positions in Å of the reacting groups and the atoms that hold them, with the vacuum along +z. The minima and saddles are r²SCAN+rVV10's. The slab is periodic in its plane, so two bonded atoms may be printed a cell apart.", "the path's start": "Mg20 -0.09 1.52 13.54; Mg22 0.01 4.55 13.91; Mg42 -3.31 3.04 13.72; Mg46 3.23 -0.01 13.86; Mg47 3.23 3.05 13.86; Mg48 3.25 6.08 13.70; F96 1.98 4.60 13.74; F111 3.27 3.06 11.86; F118 4.47 1.52 13.81; F121 4.47 4.59 13.88; F128 1.93 1.52 13.61; F129 0.24 2.80 14.98; F136 0.23 0.24 14.98; Al145 1.48 1.53 15.99; Cl146 0.26 1.53 17.75; C147 2.83 3.05 16.19; H148 3.90 3.05 15.92; H149 2.46 4.08 16.16; H150 2.92 2.84 17.26; C151 2.82 0.00 16.19; H152 2.46 -1.03 16.15; H153 3.89 0.00 15.92; H154 2.91 0.19 17.27", "the saddle": "Mg20 -0.04 1.50 13.49; Mg22 0.01 4.61 13.84; Mg42 -3.31 3.03 13.72; Mg46 3.26 0.02 13.76; Mg47 3.25 3.10 13.97; Mg48 3.25 6.03 13.75; F96 1.92 4.62 13.55; F111 3.25 3.02 11.88; F118 4.48 1.50 13.85; F121 4.55 4.62 13.63; F128 1.92 1.44 13.67; F129 0.20 2.68 15.10; F136 -0.01 0.18 15.04; Al145 0.67 1.37 16.25; Cl146 -0.76 1.59 17.77; C147 3.09 3.72 16.03; H148 3.94 3.38 16.63; H149 3.17 4.83 16.10; H150 2.20 3.53 16.66; C151 2.42 0.58 16.58; H152 2.39 -0.49 16.34; H153 3.25 1.07 16.08; H154 2.68 0.63 17.64", "the path's end": "Mg20 0.05 1.53 13.51; Mg22 0.00 4.65 13.75; Mg42 -3.25 3.01 13.79; Mg46 3.29 0.06 13.71; Mg47 3.32 3.19 13.93; Mg48 3.27 5.93 13.88; F96 1.89 4.56 13.41; F111 3.24 2.96 11.87; F118 4.48 1.54 13.93; F121 4.63 4.60 13.38; F128 1.97 1.50 13.91; F129 -0.05 2.93 15.04; F136 -0.20 0.43 15.25; Al145 -0.52 1.81 16.33; Cl146 -2.67 2.11 16.40; C147 3.26 4.38 15.83; H148 4.12 3.99 16.39; H149 3.35 5.47 16.05; H150 2.37 4.12 16.41; C151 0.52 1.85 17.93; H152 0.20 1.09 18.65; H153 1.58 1.69 17.73; H154 0.43 2.82 18.42"}, "notes_on_the_results": {"doubts": ["The path's start lies 0.66 eV above the adsorbed complex. No path up to it was converged, so a higher saddle may lie there.", "Another proposed path, which might be lower, came to nothing in DFT. The path has a hump, at which no saddle was found.", "At the saddle none of the step's own bonds is clearly forming or breaking: each is either well beyond a bond's length or little changed by the unstable mode, in which H150 moves most. So it's either a very loose saddle or that of another motion on the way, such as a group's turning. Values that rest on it are this path's, and a better path may lie lower.", "DFT also converged a saddle 1.41 eV lower, on a proposed path that the kept run didn't follow. That may belong to only a part of the step or lead to a poorer product, or the barrier may be that much lower.", "In the adsorbed complex, from which the barrier counts, the gas is bonded to Mg48 and F130 and not to the reacting site. In r²SCAN+rVV10 0.66 eV of that value is its move from there to the path's start.", "This path leaves the surface 0.48 eV above its lowest form, so its reaction energy, and any rise to its products, overstate what the exchange has to cost."]}, "run_times": ["search for a molecule's low forms with the learned potential OrbMol-v2, 2 runs (7 to 10 atoms): 16 to 21 s each on 8 vCPUs (AMD EPYC).", "search for the step's paths with the learned potential PET-MAD and D3(BJ), 2 runs (154 atoms): 8,031 to 12,119 s each on 16 vCPUs (AMD EPYC).", "r²SCAN+rVV10 relaxation, with the learned potential PET-MAD choosing the steps, 14 runs (144 to 154 atoms): 34 to 394 s each on 16 vCPUs (AMD EPYC, Intel Xeon).", "r²SCAN+rVV10 single point, with a search for lower electronic states, 21 runs (144 to 154 atoms): 54 to 242 s each on 16 vCPUs (AMD EPYC, Intel Xeon, Intel Xeon 6975P-C, Intel Xeon Platinum 8488C).", "r²SCAN+rVV10 relaxation of a molecule in the DFT code, with the learned potential PET-MAD choosing the steps, 4 runs (7 to 10 atoms): 19 to 118 s each on 8 vCPUs (AMD EPYC, Intel Xeon).", "r²SCAN+rVV10 single point of a molecule in the DFT code, with a search for lower electronic states, 6 runs (7 to 10 atoms): 25 to 137 s each on 8 vCPUs (AMD EPYC, Intel Xeon).", "r²SCAN+rVV10 search for saddles and their ends in the DFT code, with the learned potential PET-MAD choosing the steps, 2 runs (154 atoms): 9,466 to 21,428 s each on 16 vCPUs (Intel Xeon).", "rev-vdW-DF2 single point of a molecule in the DFT code, with a search for lower electronic states, 5 runs (7 to 10 atoms): 18 to 144 s each on 8 vCPUs (AMD EPYC, Intel Xeon).", "RPBE single point of a molecule in the DFT code, with a search for lower electronic states, 5 runs (7 to 10 atoms): 11 to 121 s each on 8 vCPUs (AMD EPYC, Intel Xeon).", "HSE06-D3(BJ) single point of a molecule in the DFT code, with a search for lower electronic states, 5 runs (7 to 10 atoms): 32 to 76 s each on 8 vCPUs (AMD EPYC, Intel Xeon).", "ωB97M-V single point of a molecule in the DFT code, with a search for lower electronic states, 3 runs (7 to 10 atoms): 50 to 223 s each on 8 vCPUs (AMD EPYC, Intel Xeon).", "rev-vdW-DF2 single point, with a search for lower electronic states, 3 runs (144 to 147 atoms): 40 to 110 s each on 16 vCPUs (AMD EPYC, Intel Xeon).", "RPBE single point, with a search for lower electronic states, 3 runs (144 to 147 atoms): 31 to 68 s each on 16 vCPUs (AMD EPYC, Intel Xeon).", "HSE06-D3(BJ) single point, with a search for lower electronic states (144 atoms): 401 s on 16 vCPUs (Intel Xeon).", "ωB97M-V single point, with a search for lower electronic states (144 atoms): 1,090 s on 16 vCPUs (Intel Xeon).", "rev-vdW-DF2 single points on 4 structures in the DFT code, with a search for lower electronic states, 2 runs (154 atoms): 269 to 644 s each on 16 vCPUs (AMD EPYC, Intel Xeon 6975P-C).", "RPBE single points on 4 structures in the DFT code, with a search for lower electronic states, 2 runs (154 atoms): 186 to 278 s each on 16 vCPUs (AMD EPYC, Intel Xeon).", "HSE06-D3(BJ) single points on 4 structures in the DFT code, with a search for lower electronic states (154 atoms): 1,145 s on 16 vCPUs (AMD EPYC).", "ωB97M-V single points on 4 structures in the DFT code, with a search for lower electronic states (154 atoms): 6,016 s on 16 vCPUs (Intel Xeon 6975P-C).", "r²SCAN+rVV10 force constants by finite differences in the DFT code, 10 runs (144 to 154 atoms): 532 to 4,362 s each on 16 vCPUs (AMD EPYC, AMD EPYC 9R45, Intel Xeon, Intel Xeon 6975P-C).", "r²SCAN+rVV10 force constants by finite differences in the DFT code, 3 runs (7 to 10 atoms): 177 to 398 s each on 8 vCPUs (AMD EPYC, Intel Xeon).", "HSE06-D3(BJ) single points on 4 structures in the DFT code, with a search for lower electronic states (154 atoms): 67 s on one H100.", "ωB97M-V single points on 4 structures in the DFT code, with a search for lower electronic states (154 atoms): 175 s on one H100.", "search for bound states with the learned potential PET-MAD and D3(BJ) (154 atoms): 640 s on 16 vCPUs (AMD EPYC).", "HSE06-D3(BJ) single point, with a search for lower electronic states (144 atoms): 17 s on one H100.", "ωB97M-V single point, with a search for lower electronic states, 2 runs (144 to 147 atoms): 32 to 35 s each on one H200.", "search for low forms with the learned potential PET-MAD and D3(BJ) (147 atoms): 1,009 s on 16 vCPUs (AMD EPYC).", "HSE06-D3(BJ) single point, with a search for lower electronic states (147 atoms): 17 s on one H200.", "r²SCAN+rVV10 relaxation of a molecule in the DFT code, with the learned potential OrbMol-v2 choosing the steps, 2 runs (7 to 10 atoms): 19 to 20 s each on 16 vCPUs (AMD EPYC).", "a run of the DFT code that needed more memory, 2 runs (7 to 10 atoms): 33 to 47 s each on 8 vCPUs (AMD EPYC).", "ωB97M-V single point of a molecule in the DFT code, with a search for lower electronic states, 2 runs (7 to 10 atoms): 16 to 17 s each on one H200."]}